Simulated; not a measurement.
{"material": "amorphous Hf₇₇La₁₈Ba₅ oxide", "nominal_atomic_percent": {"Ba": 1.75, "Hf": 26.92, "La": 6.29, "O": 65.03}, "how_its_cells_were_made": "The learned potential PET-MAD-S 1.6 cooled 6 melts of about 100 atoms (starting temperature 4100 to 4500 K) at 91 to 99 K/ps, with its pressure corrected to DFT's, to 45% of their starting temperature, and then to 300 K in a few ps. VASP, in r²SCAN+rVV10 without spin, then relaxed each glass's atoms and volume at 0 K. Springs kept the hot anions from pairing. So fast a quench leaves more disorder than a real glass has, and the composition may really crystallise or unmix.", "cell": "Number 5 of 6. One cell's values scatter about the glass's.", "atoms_in_the_cell": {"Ba": 2, "Hf": 26, "La": 6, "O": 63}, "structure": {"method": "A learned potential's quench, last relaxed in r²SCAN+rVV10 by our DFT code.", "cubic_cell_side_angstrom": 11.044, "positions_angstrom": {"Ba": [[8.36, 3.8, 2.06], [7.83, 0.69, 9.35]], "Hf": [[0.26, 8.06, 9.08], [7.08, 4.46, 7.73], [7.31, 9.62, 3.32], [0.99, 0.75, 8.77], [10.58, 1.86, 0.4], [5.73, 4.28, 10.69], [0.53, 2.86, 3.98], [10.5, 10.58, 3.2], [4.65, 6.73, 7.75], [0.04, 5.75, 0.12], [1.76, 5.89, 2.91], [1.3, 9.76, 0.66], [2.23, 8.94, 3.69], [3.57, 1.56, 0.4], [6.45, 6.43, 5.25], [0.92, 6.32, 6.23], [1.66, 0.28, 5.81], [10.05, 3.63, 8.51], [9.62, 7.42, 2.39], [9.5, 5.03, 5.14], [5.21, 9.81, 0.24], [3.19, 7.14, 0.16], [4.58, 1.67, 8.35], [3.69, 3.93, 5.69], [6.05, 6.97, 1.73], [4.68, 4.05, 2.62]], "La": [[4.22, 0.83, 3.58], [7.78, 1.5, 5.44], [5.63, 9.68, 6.39], [7.55, 7.44, 9.67], [2.33, 4.42, 9.02], [9.73, 9.11, 6.28]], "O": [[0.19, 11.02, 7.12], [2.94, 7.49, 2.31], [0.7, 9.71, 4.78], [8.71, 1.89, 0.56], [8.61, 0.26, 3.39], [2.25, 10.54, 2.42], [0.1, 0.98, 4.51], [5.2, 7.7, 0.06], [8.51, 2.82, 7.49], [7.0, 9.65, 10.51], [7.06, 5.66, 0.49], [1.97, 5.46, 0.74], [10.91, 5.83, 2.19], [10.11, 6.91, 5.63], [2.32, 2.18, 5.07], [10.24, 1.5, 9.43], [2.69, 5.46, 6.76], [3.34, 2.59, 2.09], [4.76, 7.44, 5.83], [1.15, 7.76, 10.99], [9.6, 3.14, 4.38], [4.67, 0.44, 9.96], [0.66, 9.96, 9.73], [0.62, 4.83, 4.5], [4.85, 0.4, 1.43], [8.53, 5.0, 8.95], [3.1, 4.73, 3.78], [10.74, 11.02, 1.25], [9.46, 8.39, 8.57], [0.24, 2.8, 2.09], [8.67, 6.04, 3.58], [9.62, 7.1, 0.3], [3.63, 3.14, 7.48], [2.75, 0.6, 7.64], [8.02, 10.62, 6.57], [3.21, 6.65, 9.26], [5.95, 3.18, 1.32], [7.05, 8.35, 4.84], [3.19, 9.28, 0.08], [3.25, 10.17, 5.04], [1.73, 1.03, 10.82], [7.77, 8.01, 1.91], [10.66, 4.7, 6.88], [0.38, 5.97, 9.15], [5.07, 3.01, 4.35], [0.95, 2.79, 8.29], [1.67, 7.15, 4.52], [4.5, 5.43, 0.98], [5.32, 8.46, 8.34], [10.61, 3.87, 10.62], [0.39, 8.73, 2.32], [9.33, 8.98, 3.71], [3.93, 3.13, 10.26], [7.63, 4.64, 5.7], [5.74, 1.03, 6.97], [6.21, 2.99, 9.04], [5.69, 5.52, 9.07], [6.99, 6.64, 7.24], [0.98, 8.04, 7.26], [5.27, 4.95, 6.42], [6.18, 10.96, 4.35], [5.8, 5.74, 3.36], [5.6, 9.06, 2.24]]}}, "density": {"method": "The volume that VASP's r²SCAN+rVV10 gave after the learned potential's quench.", "known_error": "It was 4% from the measured density (root mean square) in 45 oxide glasses and dense films.", "g_per_cm3": 8.33}, "thermal_conductivity": {"method": "Calculated by the harmonic theory of Allen and Feldman, in r²SCAN+rVV10 without spin, by our plane-wave PAW DFT code. That relaxed the cell's atoms again at its volume, to 0.003 eV/Å, and found its force constants by perturbation theory, at 500 eV and Γ. They were interpolated to 4×4×4 wavevectors, with the long-ranged forces of the Born charges. A mode's diffusivity sums its couplings to the others by the heat flux, and we gave that sum's delta function a Gaussian's standard deviation of 1.1 meV, which is four spacings of the lower half of the modes. The modes have Bose–Einstein statistics, and the structure is frozen at every temperature. Anharmonicity, the long free paths of sound waves, any electrons' heat and a film's interfaces are left out.", "known_error": "It usually reads low, and it failed its check on films. For about 55 bulk oxide glasses at room temperature, it gave a median 0.8 of the measured value, and 0.65 to 1.1 for eight in ten. About a quarter of those were measured as diffusivities, which we multiplied by our own heat capacities. For 19 oxide and nitride films the median was 0.8 too, but that range was 0.5 to 1.6, and it predicted the changes between one laboratory's films no better than assuming none. In–Zn and In–Ga–Zn oxides read 0.45 to 0.75, and no oxide of Hf or Zr could be checked. Other temperatures are nearly unchecked, and the cold values can be much lower still, as Si₃N₄'s was at 100 K.", "cautions": ["Some of these results are doubtful; see the notes after them."], "at_300_k_w_per_m_k": 0.704, "along_x_y_and_z_at_300_k_w_per_m_k": [0.631, 0.722, 0.759], "by_temperature_w_per_m_k": {"100 K": 0.375, "150 K": 0.5, "200 K": 0.593, "250 K": 0.658, "300 K": 0.704, "400 K": 0.76, "500 K": 0.791, "600 K": 0.809}, "notes_on_the_results": {"cautions": ["In this cell, some interpolated modes away from Γ are imaginary, and are left out."]}}, "dielectric_response": {"method": "Perturbation theory in r²SCAN+rVV10 by our DFT code, on a shifted 2×2×2 mesh, with the ions' part from the harmonic modes at Γ. One soft mode can dominate that part in a cell.", "known_error": "These weren't themselves checked against measurements. In 356 oxide cells both constants were a median 2% above those of a method in VASP, whose static constant erred by about 25% against measured oxides. That one was 1.6 to 1.8 times too high for five of nine films with much La or Zr, and only 0.4 to 0.6 of the four highest measured constants, those of Nb₂O₅, SrTa₂O₆, LaLuO₃ and a bismuth borate.", "electronic_dielectric_constant": 4.13, "static_dielectric_constant": 21.3, "mean_born_charges_e": {"Ba": 2.82, "Hf": 4.78, "La": 4.25, "O": -2.47}}, "run_times": ["r²SCAN+rVV10 relaxation, perturbation theory with a field and Allen–Feldman sums in our DFT code (97 atoms): 711 s on 16 vCPUs (AMD EPYC)."]}